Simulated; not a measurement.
{"series": "dissociative adsorption, as the crystal changes (reaction: AsH₃(g) → AsH₂* + H*; face: (110); cover of the other sites: none; site: two bonded surface atoms)", "what_changes": "the crystal", "about": "These values are gathered from the members' own records, and the series may have further members that aren't given here. A pair of members is compared in the methods that have both. The methods disagree on it if two put it in opposite orders, each by more than any stated margin, and it's otherwise too close to tell if one is within that margin. Signs are counted likewise. A percentage is null where the mean size is within the margin. Agreement between methods doesn't show that they're right.", "quantities": [{"quantity": "the barrier from the lowest earlier minimum on the surface to the saddle, in eV", "methods_and_checks": ["Plane-wave PAW DFT on slabs in VASP 6.6.1, with no zero-point terms. A learned potential proposed the structures, r²SCAN+rVV10 converged them, and any other method is a single point on those. This sort of step missed our check against measurements. Against 3 measured activation energies of hydrides' and HCl's sticking on Si(001) and Ge(001), with zero-point terms added and the lowest of our mechanisms for each, r²SCAN+rVV10 was off by 0.33 eV on average (98% of their mean size), and too low in each. On the same structures the error was 0.26 eV (77%) in HSE06-D3(BJ), 0.21 eV (62%) in rev-vdW-DF2, 0.19 eV (57%) in RPBE. An apparent activation energy of sticking is only a rough measure of the saddle's energy from the gas. These checks, and any counts of repeated searches, are from calculations in our DFT code, another code. On our DFT code's structures for 81 cases, VASP's barriers and energies differed from that code's by a mean 0.016 eV in r²SCAN+rVV10 (1.4% of their mean size), by 0.009 eV or less in HSE06-D3(BJ) and RPBE (under 1%), and by 0.031 eV in rev-vdW-DF2 (3%). In the 38 quickest of 64 cases that were repeated whole, r²SCAN+rVV10's values differed by a median 0.013 eV (1%). But three of those searches ended with another path or site, and had values up to fourfold, or 1.5 eV, apart. RPBE has no dispersion term, so can put a state that dispersion binds, as it does a large adsorbed molecule, far too high. The methods' agreement is therefore also counted without it."], "members": [{"member": "GaP, at two bonded surface atoms (bare Ga and bare P)", "r²SCAN+rVV10": 1.08, "HSE06-D3(BJ)": 1.15, "rev-vdW-DF2": 1.04, "RPBE": 1.05}, {"member": "InP, at two bonded surface atoms (bare In and bare P)", "r²SCAN+rVV10": 1.05, "HSE06-D3(BJ)": 1.12, "rev-vdW-DF2": 1.02, "RPBE": 1.04}], "agreement": {"margin": 0.03, "all methods but RPBE": {"on_each_member's_sign": {"agree": 2, "disagree": 0}, "on_each_pair's_order": {"agree": 0, "disagree": 0, "too_close_to_tell": 1}}, "all methods": {"on_each_member's_sign": {"agree": 2, "disagree": 0}, "on_each_pair's_order": {"agree": 0, "disagree": 0, "too_close_to_tell": 1}}, "HSE06-D3(BJ) against r²SCAN+rVV10": {"on_each_member's_sign": {"agree": 2, "disagree": 0}, "on_each_pair's_order": {"agree": 0, "disagree": 0, "too_close_to_tell": 1}, "mean_difference": 0.07, "mean_absolute_difference_as_percent_of_the_mean_size": 6.6, "mean_absolute_difference_in_changes_between_members_as_percent_of_their_mean_size": 0.0}, "rev-vdW-DF2 against r²SCAN+rVV10": {"on_each_member's_sign": {"agree": 2, "disagree": 0}, "on_each_pair's_order": {"agree": 0, "disagree": 0, "too_close_to_tell": 1}, "mean_difference": -0.035, "mean_absolute_difference_as_percent_of_the_mean_size": 3.3, "mean_absolute_difference_in_changes_between_members_as_percent_of_their_mean_size": 33.3}, "RPBE against r²SCAN+rVV10": {"on_each_member's_sign": {"agree": 2, "disagree": 0}, "on_each_pair's_order": {"agree": 0, "disagree": 0, "too_close_to_tell": 1}, "mean_difference": -0.02, "mean_absolute_difference_as_percent_of_the_mean_size": 1.9, "mean_absolute_difference_in_changes_between_members_as_percent_of_their_mean_size": 66.7}}}, {"quantity": "the largest rise on the whole way from the reactants to the products, any desorption included, in eV", "methods_and_checks": ["Plane-wave PAW DFT on slabs in VASP 6.6.1, with no zero-point terms. A learned potential proposed the structures, r²SCAN+rVV10 converged them, and any other method is a single point on those. This sort of step missed our check against measurements. Against 3 measured activation energies of hydrides' and HCl's sticking on Si(001) and Ge(001), with zero-point terms added and the lowest of our mechanisms for each, r²SCAN+rVV10 was off by 0.33 eV on average (98% of their mean size), and too low in each. On the same structures the error was 0.26 eV (77%) in HSE06-D3(BJ), 0.21 eV (62%) in rev-vdW-DF2, 0.19 eV (57%) in RPBE. An apparent activation energy of sticking is only a rough measure of the saddle's energy from the gas. These checks, and any counts of repeated searches, are from calculations in our DFT code, another code. On our DFT code's structures for 81 cases, VASP's barriers and energies differed from that code's by a mean 0.016 eV in r²SCAN+rVV10 (1.4% of their mean size), by 0.009 eV or less in HSE06-D3(BJ) and RPBE (under 1%), and by 0.031 eV in rev-vdW-DF2 (3%). In the 38 quickest of 64 cases that were repeated whole, r²SCAN+rVV10's values differed by a median 0.013 eV (1%). But three of those searches ended with another path or site, and had values up to fourfold, or 1.5 eV, apart. RPBE has no dispersion term, so can put a state that dispersion binds, as it does a large adsorbed molecule, far too high. The methods' agreement is therefore also counted without it."], "members": [{"member": "GaP, at two bonded surface atoms (bare Ga and bare P)", "r²SCAN+rVV10": 1.08, "HSE06-D3(BJ)": 1.15, "rev-vdW-DF2": 1.04, "RPBE": 1.05}, {"member": "InP, at two bonded surface atoms (bare In and bare P)", "r²SCAN+rVV10": 1.05, "HSE06-D3(BJ)": 1.12, "rev-vdW-DF2": 1.02, "RPBE": 1.04}], "agreement": {"margin": 0.03, "all methods but RPBE": {"on_each_member's_sign": {"agree": 2, "disagree": 0}, "on_each_pair's_order": {"agree": 0, "disagree": 0, "too_close_to_tell": 1}}, "all methods": {"on_each_member's_sign": {"agree": 2, "disagree": 0}, "on_each_pair's_order": {"agree": 0, "disagree": 0, "too_close_to_tell": 1}}, "HSE06-D3(BJ) against r²SCAN+rVV10": {"on_each_member's_sign": {"agree": 2, "disagree": 0}, "on_each_pair's_order": {"agree": 0, "disagree": 0, "too_close_to_tell": 1}, "mean_difference": 0.07, "mean_absolute_difference_as_percent_of_the_mean_size": 6.6, "mean_absolute_difference_in_changes_between_members_as_percent_of_their_mean_size": 0.0}, "rev-vdW-DF2 against r²SCAN+rVV10": {"on_each_member's_sign": {"agree": 2, "disagree": 0}, "on_each_pair's_order": {"agree": 0, "disagree": 0, "too_close_to_tell": 1}, "mean_difference": -0.035, "mean_absolute_difference_as_percent_of_the_mean_size": 3.3, "mean_absolute_difference_in_changes_between_members_as_percent_of_their_mean_size": 33.3}, "RPBE against r²SCAN+rVV10": {"on_each_member's_sign": {"agree": 2, "disagree": 0}, "on_each_pair's_order": {"agree": 0, "disagree": 0, "too_close_to_tell": 1}, "mean_difference": -0.02, "mean_absolute_difference_as_percent_of_the_mean_size": 1.9, "mean_absolute_difference_in_changes_between_members_as_percent_of_their_mean_size": 66.7}}}, {"quantity": "the saddle's energy from the gas, in eV", "methods_and_checks": ["Plane-wave PAW DFT on slabs in VASP 6.6.1, with no zero-point terms. A learned potential proposed the structures, r²SCAN+rVV10 converged them, and any other method is a single point on those. This sort of step missed our check against measurements. Against 3 measured activation energies of hydrides' and HCl's sticking on Si(001) and Ge(001), with zero-point terms added and the lowest of our mechanisms for each, r²SCAN+rVV10 was off by 0.33 eV on average (98% of their mean size), and too low in each. On the same structures the error was 0.26 eV (77%) in HSE06-D3(BJ), 0.21 eV (62%) in rev-vdW-DF2, 0.19 eV (57%) in RPBE. An apparent activation energy of sticking is only a rough measure of the saddle's energy from the gas. These checks, and any counts of repeated searches, are from calculations in our DFT code, another code. On our DFT code's structures for 81 cases, VASP's barriers and energies differed from that code's by a mean 0.016 eV in r²SCAN+rVV10 (1.4% of their mean size), by 0.009 eV or less in HSE06-D3(BJ) and RPBE (under 1%), and by 0.031 eV in rev-vdW-DF2 (3%). In the 38 quickest of 64 cases that were repeated whole, r²SCAN+rVV10's values differed by a median 0.013 eV (1%). But three of those searches ended with another path or site, and had values up to fourfold, or 1.5 eV, apart. RPBE has no dispersion term, so can put a state that dispersion binds, as it does a large adsorbed molecule, far too high. The methods' agreement is therefore also counted without it."], "members": [{"member": "GaP, at two bonded surface atoms (bare Ga and bare P)", "r²SCAN+rVV10": 0.36, "HSE06-D3(BJ)": 0.26, "rev-vdW-DF2": 0.44, "RPBE": 0.96}, {"member": "InP, at two bonded surface atoms (bare In and bare P)", "r²SCAN+rVV10": 0.41, "HSE06-D3(BJ)": 0.32, "rev-vdW-DF2": 0.49, "RPBE": 0.94}], "agreement": {"margin": 0.03, "all methods but RPBE": {"on_each_member's_sign": {"agree": 2, "disagree": 0}, "on_each_pair's_order": {"agree": 1, "disagree": 0}}, "all methods": {"on_each_member's_sign": {"agree": 2, "disagree": 0}, "on_each_pair's_order": {"agree": 0, "disagree": 0, "too_close_to_tell": 1}}, "HSE06-D3(BJ) against r²SCAN+rVV10": {"on_each_member's_sign": {"agree": 2, "disagree": 0}, "on_each_pair's_order": {"agree": 1, "disagree": 0}, "mean_difference": -0.095, "mean_absolute_difference_as_percent_of_the_mean_size": 24.7, "mean_absolute_difference_in_changes_between_members_as_percent_of_their_mean_size": 20.0}, "rev-vdW-DF2 against r²SCAN+rVV10": {"on_each_member's_sign": {"agree": 2, "disagree": 0}, "on_each_pair's_order": {"agree": 1, "disagree": 0}, "mean_difference": 0.08, "mean_absolute_difference_as_percent_of_the_mean_size": 20.8, "mean_absolute_difference_in_changes_between_members_as_percent_of_their_mean_size": 0.0}, "RPBE against r²SCAN+rVV10": {"on_each_member's_sign": {"agree": 2, "disagree": 0}, "on_each_pair's_order": {"agree": 0, "disagree": 0, "too_close_to_tell": 1}, "mean_difference": 0.565, "mean_absolute_difference_as_percent_of_the_mean_size": 146.8, "mean_absolute_difference_in_changes_between_members_as_percent_of_their_mean_size": 140.0}}}, {"quantity": "the adsorption energy, in eV", "methods_and_checks": ["Plane-wave PAW DFT on slabs in VASP 6.6.1, with no zero-point terms. A learned potential proposed the structures, r²SCAN+rVV10 converged them, and any other method is a single point on those. This sort of step missed our check against measurements. Against 3 measured activation energies of hydrides' and HCl's sticking on Si(001) and Ge(001), with zero-point terms added and the lowest of our mechanisms for each, r²SCAN+rVV10 was off by 0.33 eV on average (98% of their mean size), and too low in each. On the same structures the error was 0.26 eV (77%) in HSE06-D3(BJ), 0.21 eV (62%) in rev-vdW-DF2, 0.19 eV (57%) in RPBE. An apparent activation energy of sticking is only a rough measure of the saddle's energy from the gas. These checks, and any counts of repeated searches, are from calculations in our DFT code, another code. On our DFT code's structures for 81 cases, VASP's barriers and energies differed from that code's by a mean 0.016 eV in r²SCAN+rVV10 (1.4% of their mean size), by 0.009 eV or less in HSE06-D3(BJ) and RPBE (under 1%), and by 0.031 eV in rev-vdW-DF2 (3%). In the 38 quickest of 64 cases that were repeated whole, r²SCAN+rVV10's values differed by a median 0.013 eV (1%). But three of those searches ended with another path or site, and had values up to fourfold, or 1.5 eV, apart. RPBE has no dispersion term, so can put a state that dispersion binds, as it does a large adsorbed molecule, far too high. The methods' agreement is therefore also counted without it."], "members": [{"member": "GaP, at two bonded surface atoms (bare Ga and bare P)", "r²SCAN+rVV10": -0.72, "HSE06-D3(BJ)": -0.89, "rev-vdW-DF2": -0.59, "RPBE": -0.1}, {"member": "InP, at two bonded surface atoms (bare In and bare P)", "r²SCAN+rVV10": -0.64, "HSE06-D3(BJ)": -0.8, "rev-vdW-DF2": -0.53, "RPBE": -0.1}], "agreement": {"margin": 0.03, "all methods but RPBE": {"on_each_member's_sign": {"agree": 2, "disagree": 0}, "on_each_pair's_order": {"agree": 1, "disagree": 0}}, "all methods": {"on_each_member's_sign": {"agree": 2, "disagree": 0}, "on_each_pair's_order": {"agree": 0, "disagree": 0, "too_close_to_tell": 1}}, "HSE06-D3(BJ) against r²SCAN+rVV10": {"on_each_member's_sign": {"agree": 2, "disagree": 0}, "on_each_pair's_order": {"agree": 1, "disagree": 0}, "mean_difference": -0.165, "mean_absolute_difference_as_percent_of_the_mean_size": 24.3, "mean_absolute_difference_in_changes_between_members_as_percent_of_their_mean_size": 12.5}, "rev-vdW-DF2 against r²SCAN+rVV10": {"on_each_member's_sign": {"agree": 2, "disagree": 0}, "on_each_pair's_order": {"agree": 1, "disagree": 0}, "mean_difference": 0.12, "mean_absolute_difference_as_percent_of_the_mean_size": 17.6, "mean_absolute_difference_in_changes_between_members_as_percent_of_their_mean_size": 25.0}, "RPBE against r²SCAN+rVV10": {"on_each_member's_sign": {"agree": 2, "disagree": 0}, "on_each_pair's_order": {"agree": 0, "disagree": 0, "too_close_to_tell": 1}, "mean_difference": 0.58, "mean_absolute_difference_as_percent_of_the_mean_size": 85.3, "mean_absolute_difference_in_changes_between_members_as_percent_of_their_mean_size": 100.0}}}, {"quantity": "the reaction energy, in eV", "methods_and_checks": ["Plane-wave PAW DFT on slabs in VASP 6.6.1, with no zero-point terms. A learned potential proposed the structures, r²SCAN+rVV10 converged them, and any other method is a single point on those. This sort of step missed our check against measurements. Against 3 measured activation energies of hydrides' and HCl's sticking on Si(001) and Ge(001), with zero-point terms added and the lowest of our mechanisms for each, r²SCAN+rVV10 was off by 0.33 eV on average (98% of their mean size), and too low in each. On the same structures the error was 0.26 eV (77%) in HSE06-D3(BJ), 0.21 eV (62%) in rev-vdW-DF2, 0.19 eV (57%) in RPBE. An apparent activation energy of sticking is only a rough measure of the saddle's energy from the gas. These checks, and any counts of repeated searches, are from calculations in our DFT code, another code. On our DFT code's structures for 81 cases, VASP's barriers and energies differed from that code's by a mean 0.016 eV in r²SCAN+rVV10 (1.4% of their mean size), by 0.009 eV or less in HSE06-D3(BJ) and RPBE (under 1%), and by 0.031 eV in rev-vdW-DF2 (3%). In the 38 quickest of 64 cases that were repeated whole, r²SCAN+rVV10's values differed by a median 0.013 eV (1%). But three of those searches ended with another path or site, and had values up to fourfold, or 1.5 eV, apart. RPBE has no dispersion term, so can put a state that dispersion binds, as it does a large adsorbed molecule, far too high. The methods' agreement is therefore also counted without it."], "members": [{"member": "GaP, at two bonded surface atoms (bare Ga and bare P)", "r²SCAN+rVV10": -1.03, "HSE06-D3(BJ)": -1.18, "rev-vdW-DF2": -0.9, "RPBE": -0.39}, {"member": "InP, at two bonded surface atoms (bare In and bare P)", "r²SCAN+rVV10": -1.02, "HSE06-D3(BJ)": -1.19, "rev-vdW-DF2": -0.91, "RPBE": -0.46}], "agreement": {"margin": 0.03, "all methods but RPBE": {"on_each_member's_sign": {"agree": 2, "disagree": 0}, "on_each_pair's_order": {"agree": 0, "disagree": 0, "too_close_to_tell": 1}}, "all methods": {"on_each_member's_sign": {"agree": 2, "disagree": 0}, "on_each_pair's_order": {"agree": 0, "disagree": 0, "too_close_to_tell": 1}}, "HSE06-D3(BJ) against r²SCAN+rVV10": {"on_each_member's_sign": {"agree": 2, "disagree": 0}, "on_each_pair's_order": {"agree": 0, "disagree": 0, "too_close_to_tell": 1}, "mean_difference": -0.16, "mean_absolute_difference_as_percent_of_the_mean_size": 15.6, "mean_absolute_difference_in_changes_between_members_as_percent_of_their_mean_size": null}, "rev-vdW-DF2 against r²SCAN+rVV10": {"on_each_member's_sign": {"agree": 2, "disagree": 0}, "on_each_pair's_order": {"agree": 0, "disagree": 0, "too_close_to_tell": 1}, "mean_difference": 0.12, "mean_absolute_difference_as_percent_of_the_mean_size": 11.7, "mean_absolute_difference_in_changes_between_members_as_percent_of_their_mean_size": null}, "RPBE against r²SCAN+rVV10": {"on_each_member's_sign": {"agree": 2, "disagree": 0}, "on_each_pair's_order": {"agree": 0, "disagree": 0, "too_close_to_tell": 1}, "mean_difference": 0.6, "mean_absolute_difference_as_percent_of_the_mean_size": 58.5, "mean_absolute_difference_in_changes_between_members_as_percent_of_their_mean_size": null}}}]}